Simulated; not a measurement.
{"formula": "WTeO6", "space_group": "P2_1/c", "property": "orbital make-up of the electronic states", "method": {"name": "r²SCAN, with Löwdin's projections of the states", "program": "our DFT code", "known_error": "In our tests on 61 crystals, our DFT code and VASP agreed within 0.05 eV on a centre and 1 point on a share nine times in ten, but another choice of orbitals often changes a share by 10 to 60% of itself, and typically moves a centre by 0.1 eV, or by 0.3 for an early metal's d and 0.7 for a metal's p."}, "notes": ["Our DFT code projects the states on free atoms' orbitals, made orthogonal by Löwdin's method, and our own script averages over energy, so counts and shares are approximate.", "A shell's centre is the mean energy of the middle 80% of its filled states, over all its element's atoms, and its marks are the means around their 10% and 90% points. Its count includes its share of the bonds, so a formally empty shell has one too.", "What a shell has below the lowest energy that is counted, as in the 2s bands of N, O and F, is left out, so its count can be short.", "Energies are from the valence-band top, and states are counted down to −12 eV, or −17 for Te 5s. A shell may have gaps between its marks, so its centre is a mean and needn't be a level. Weight in a distant band can pull a mark far out, and the centre too.", "The shares of the highest filled and the lowest empty state are means over any states that are degenerate with them. Those within 0.3 eV can differ, since a flatter band nearby can outweigh that state.", "The rest of the states lies in shells that aren't named, such as most elements' outer s, or in no orbital, as between the atoms. Most metals' empty p shells aren't projected on, so their neighbours' counts and shares take in part of that weight.", "These states are calculated without spin–orbit coupling, which would split Te 5p and W 5d.", "The remaining notes are on the crystal's structure and ground state.", "The gap in r²SCAN is typically 20 to 30% too narrow, by our tests."], "values": {"filled_shells": {"W 5d": {"electrons_per_atom": 3.0, "centre_eV": -4.42, "lower_mark_eV": -7.6, "upper_mark_eV": -2.4}, "Te 5s": {"electrons_per_atom": 0.6, "centre_eV": -10.04, "lower_mark_eV": -10.5, "upper_mark_eV": -7.5}, "Te 5p": {"electrons_per_atom": 1.1, "centre_eV": -6.07, "lower_mark_eV": -7.2, "upper_mark_eV": -2.8}, "O 2p": {"electrons_per_atom": 4.9, "centre_eV": -2.47, "lower_mark_eV": -6.4, "upper_mark_eV": -0.5}}, "shares_within_0.3_eV_of_the_valence_band_top_percent": {"O 2p": 98, "W 5d": 1, "the rest": 1}, "shares_within_0.3_eV_of_the_conduction_band_bottom_percent": {"W 5d": 36, "O 2p": 28, "Te 5s": 21, "the rest": 14}, "shares_of_the_highest_filled_state_percent": {"O 2p": 99, "the rest": 1}, "shares_of_the_lowest_empty_state_percent": {"W 5d": 36, "O 2p": 27, "Te 5s": 22, "the rest": 15}}, "structure": {"cell": {"a": 5.104, "b": 5.261, "c": 8.939, "beta": 124.81}, "sites": [["W", "2a", 0, 0, 0], ["Te", "2d", 0.5, 0, 0.5], ["O", "4e", 0.1543, 0.0154, 0.2499], ["O", "4e", 0.2486, 0.7044, 0.0481], ["O", "4e", 0.347, 0.203, 0.0471]], "relaxed_in": "r²SCAN", "starting_structure": "a calculated one from the Materials Project"}, "ground_state": {"method": "r²SCAN", "program": "our DFT code", "energy_above_hull_meV_per_atom": 25, "magnetic_order": "none"}, "run_times": {"this_property": ["Our DFT code, r²SCAN single point with density of states (16 atoms, 100 k-points, 968-point k-mesh for the density of states): 26 s on 16 vCPUs (AMD EPYC)."]}}